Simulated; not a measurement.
{"formula": "LiYbSb", "space_group": "Pnma", "property": "orbital make-up of the electronic states", "method": {"name": "r²SCAN, with Löwdin's projections of the states", "program": "our DFT code", "known_error": "In our tests on 61 crystals, our DFT code and VASP agreed within 0.05 eV on a centre and 1 point on a share nine times in ten, but another choice of orbitals often changes a share by 10 to 60% of itself, and typically moves a centre by 0.1 eV, or by 0.3 for an early metal's d and 0.7 for a metal's p."}, "notes": ["Our DFT code projects the states on free atoms' orbitals, made orthogonal by Löwdin's method, and our own script averages over energy, so counts and shares are approximate.", "A shell's centre is the mean energy of the middle 80% of its filled states, over all its element's atoms, and its marks are the means around their 10% and 90% points. Its count includes its share of the bonds, so a formally empty shell has one too.", "Energies are from the Fermi level, and states are counted down to −12 eV, or −17 for Yb 5d, Sb 5s and Sb 5p. A shell may have gaps between its marks, so its centre is a mean and needn't be a level. Weight in a distant band can pull a mark far out, and the centre too.", "Densities of states are of both spins, and are converged to about 5%, except beside narrow peaks and in dips. Those at the Fermi level are averaged over about 0.1 eV, so beside a steep edge they take in its tail.", "The rest of the states lies in shells that aren't named, such as most elements' outer s, or in no orbital, as between the atoms. Most metals' empty p shells aren't projected on, so their neighbours' counts and shares take in part of that weight.", "The d shell of Yb is wide enough to take in part of the neighbours' states, so its weight in the filled states and at the Fermi level can be too high.", "These states are calculated without spin–orbit coupling, which would split Sb 5p and Yb 4f.", "The remaining notes are on the crystal's structure and ground state.", "r²SCAN binds trivalent Yb too weakly, by about 0.6 eV for each Yb atom beyond its usual error, and divalent YbCl₂ by 0.4, in our tests against measurement."], "caution": "The crystal's structure or ground state is in some doubt; see the notes after the results.", "structure": {"cell": {"a": 7.495, "b": 4.609, "c": 8.221}, "sites": [["Li", "4c", 0.1583, 0.25, 0.0741], ["Yb", "4c", 0.009, 0.25, 0.7072], ["Sb", "4c", 0.267, 0.25, 0.4033]], "relaxed_in": "r²SCAN", "starting_structure": "a calculated one from the Materials Project"}, "values": {"filled_shells": {"Yb 5d": {"electrons_per_atom": 1.7, "centre_eV": null, "lower_mark_eV": null, "upper_mark_eV": -1.4}, "Yb 4f": {"electrons_per_atom": 13.9, "centre_eV": -0.24, "lower_mark_eV": -0.3, "upper_mark_eV": -0.2}, "Sb 5s": {"electrons_per_atom": 1.4, "centre_eV": -9.87, "lower_mark_eV": -10.3, "upper_mark_eV": -8.8}, "Sb 5p": {"electrons_per_atom": 4.1, "centre_eV": -3.0, "lower_mark_eV": -4.4, "upper_mark_eV": -2.0}}, "states_at_the_fermi_level_per_eV_per_atom": 0.26, "mean_states_per_eV_per_atom_in_ranges_from_the_fermi_level": {"−1.5 to 0 eV": 3.12, "−0.3 to 0 eV": 14.8, "0 to 0.3 eV": 0.13, "0 to 1.5 eV": 0.43}, "shares_at_the_fermi_level_percent": {"Yb 4f": 84, "Yb 5d": 10, "Sb 5p": 4, "the rest": 2}, "states_at_the_fermi_level_per_eV_per_atom_of_its_element": {"Yb 5d": 0.083, "Yb 4f": 0.66, "Sb 5s": 0.001, "Sb 5p": 0.028}}, "ground_state": {"method": "r²SCAN", "program": "our DFT code", "energy_above_hull_meV_per_atom": 0, "magnetic_order": "none"}, "notes_on_the_results": {"notes": ["Part of Yb 5d lies far down, among the s bands, which pull its lower mark down to −9.8 eV, and can pull its centre too, which comes out at −4.10 eV, so neither is given as a value.", "Within 1.5 eV of the Fermi level the density of states, per eV and atom and averaged over about 0.1 eV, is highest (23.42) at −0.25 eV. It stays above half of that from −0.33 to −0.12 eV. Unaveraged, it is under 0.002, as in a gap or a very light band, from about −1.11 to −0.36 eV.", "The remaining notes are on the crystal's structure and ground state.", "r²SCAN puts ytterbium's filled 4f states too high, which often closes a gap. In that functional the crystal's electrons nearly fill whole bands, so the real one may well be a semiconductor.", "Spin–orbit coupling takes the ground state's density of states at the Fermi level from 0.26 to 5.15 per eV per atom. So large a change may come from a sharp peak, and is then unreliable."]}, "run_times": {"this_property": ["Our DFT code, r²SCAN single point with density of states (12 atoms, 200 k-points, 1,008-point k-mesh for the density of states): 44 s on 16 vCPUs (AMD EPYC)."]}}